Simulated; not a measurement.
{"material": "5 layers of WSe₂, stacked as AbA BcB CbC AcA CbC", "series": ["5 layers of WSe₂: the stacking changes"], "method": "Plane-wave PAW DFT in VASP, with static nuclei and a dipole correction, for a free-standing stack. It's relaxed in r²SCAN+rVV10 at 380 eV and 12×12 k-points, and again in each of rev-vdW-DF2, optB86b-vdW and LDA, on that method's own lattice. The lattice is the lone layer's. HSE06-D3(BJ) gives single points on the r²SCAN+rVV10 structures, at 350 eV and 6×6 k-points. Levels are generalised Kohn–Sham ones, on the mesh and the lines of symmetry, or for HSE06 on its mesh and at the main method's edges and valleys. Spin–orbit coupling is left out unless it's named, and starts with spin were tried in r²SCAN+rVV10. Each layer's type of structure is assumed, and it may never have been made in that form. The stacking is chosen, and keeps its threefold symmetry. It needn't be the lowest. The FFT grids are set by hand, so that compared runs share them, and VASP warns wherever one is under its accurate size.", "definitions": "A stacking's letters are its planes' sites from the bottom, with capitals for the anions and a space between layers. Two layers are parallel if the sites run the same way from the first plane of each to its second. The binding energy is against the layers alone on the same lattice, per area of one interface, and a spacing is between the facing planes of atoms. The potential's step is the electrostatic potential in the vacuum above less that below, and so is positive where the dipole points up. An electron's vacuum level is that much higher below than above. The polarisation is the dipole per area, which is ε₀ times the step. The moved electrons are those that cross the middle of a gap as the layers are put together.", "known_errors": ["Against measurements, r²SCAN+rVV10's mean absolute error, as a share of their mean, is 16% for the steps of BN's and four dichalcogenides' parallel stacks of 2 to 6 layers (chiefly Wang et al., arXiv:2108.07659, and Cao et al., arXiv:2407.20303; 14 values, mostly too low; 18% in changes between like cases, with 13 of 16 the right way; mark met); 0.3% for hexagonal layers' lattice constants, against their bulk crystals' (11 values, mostly too high; 2.2% in changes between like cases, with 53 of 53 the right way; mark met); 1.6% for the distances between layers' middles, against their bulk crystals' (13 values, mostly too high; 3.4% in changes between like cases, with 67 of 67 the right way; mark met). The marks are our own, and were set beforehand.", "r²SCAN+rVV10's steps are 10% off measured ones in bilayers and 20% in thicker stacks, for BN and dichalcogenides. It puts MoS₂'s above those of WS₂, MoSe₂ and WSe₂, where the one study of all four puts it lowest.", "The LDA has no long-range dispersion. Its binding energies in an early sample of bilayers differ from r²SCAN+rVV10's by 34% (144 cases, mostly below, and 50% at worst).", "Band edges and gaps weren't checked against measurements. These methods' gaps, HSE06's included, are usually under a free layer's quasiparticle gap."], "layers": [{"layer": "WSe₂", "structure": "trigonal prismatic (H)", "r²SCAN+rVV10": {"own_lattice_constant_A": 3.303, "strain_percent": 0.0, "size_of_its_own_step_V": 0.0}}], "each_layer_against_the_one_below": ["parallel", "antiparallel", "parallel", "parallel"], "lattice_constant_A": {"r²SCAN+rVV10": 3.303, "rev-vdW-DF2": 3.299, "optB86b-vdW": 3.297, "LDA": 3.252}, "binding_energy_meV_per_A2": {"r²SCAN+rVV10": 22.04, "LDA": 12.69}, "spacings_from_the_bottom_A": {"r²SCAN+rVV10": [3.279, 3.258, 3.273, 3.281], "rev-vdW-DF2": [3.185, 3.177, 3.187, 3.187], "optB86b-vdW": [3.198, 3.187, 3.199, 3.199], "LDA": [3.08, 3.07, 3.09, 3.083]}, "potential's_step_mV": {"r²SCAN+rVV10": -47.2, "rev-vdW-DF2": -53.2, "optB86b-vdW": -50.7, "LDA": -67.5, "HSE06-D3(BJ)": -44.3}, "methods_agree_on_its_sign": "yes", "polarisation_pC_per_m": {"r²SCAN+rVV10": -0.418, "rev-vdW-DF2": -0.471, "optB86b-vdW": -0.449, "LDA": -0.598, "HSE06-D3(BJ)": -0.392}, "rise_of_the_mean_potential_at_the_atoms_from_each_layer_to_the_next_mV": {"r²SCAN+rVV10": [-39.5, 0.2, 46.9, -53.4], "rev-vdW-DF2": [-41.9, 0.1, 51.1, -60.6], "rev-vdW-DF2 with spin–orbit coupling": [-41.7, 0.0, 50.5, -59.6], "optB86b-vdW": [-40.3, 0.0, 48.6, -57.2], "LDA": [-50.8, -0.3, 62.1, -75.8], "HSE06": [-36.6, 0.2, 44.1, -50.9]}, "electrons_moved_up_across_each_gap_1e12_per_cm2": {"r²SCAN+rVV10": [1.34, 0.0, -1.46, 1.5]}, "gap_eV": {"r²SCAN+rVV10": 1.241, "rev-vdW-DF2": 1.051, "rev-vdW-DF2 with spin–orbit coupling": 0.924, "optB86b-vdW": 1.076, "LDA": 0.965, "HSE06": 1.634}, "valence_and_conduction_edges_against_the_vacuum_above_eV": {"r²SCAN+rVV10": [-5.08, -3.839], "rev-vdW-DF2": [-5.104, -4.052], "rev-vdW-DF2 with spin–orbit coupling": [-5.049, -4.126], "optB86b-vdW": [-5.065, -3.989], "LDA": [-5.085, -4.12], "HSE06": [-5.254, -3.62]}, "their_places": {"r²SCAN+rVV10": ["Γ, with 6%, 30%, 40%, 20% and 4% on the layers from the bottom", "0.53 of the way from Γ to K, with 9%, 23%, 31%, 28% and 8% on the layers from the bottom"], "rev-vdW-DF2 with spin–orbit coupling": ["Γ, with 6%, 31%, 40%, 20% and 4% on the layers from the bottom", "0.56 of the way from Γ to K, with 1%, 8%, 31%, 44% and 16% on the layers from the bottom"], "HSE06": ["Γ, with 6%, 30%, 40%, 21% and 4% on the layers from the bottom", "0.53 of the way from Γ to K, with 9%, 24%, 32%, 27% and 8% on the layers from the bottom"]}, "r²SCAN+rVV10_structure": {"cell_A": [[2.8606, -1.6516, 0.0], [2.8606, 1.6516, 0.0], [0.0, 0.0, 44.0]], "fractional_positions": {"Se": "0.0000 0.0000 0.1618; 0.0000 0.0000 0.2376; 0.3333 0.3333 0.3121; 0.3333 0.3333 0.3879; 0.6667 0.6667 0.4620; 0.6667 0.6667 0.5378; 0.0000 0.0000 0.6121; 0.0000 0.0000 0.6880; 0.6667 0.6667 0.7625; 0.6667 0.6667 0.8383", "W": "0.3333 0.3333 0.1997; 0.6667 0.6667 0.3500; 0.3333 0.3333 0.4999; 0.6667 0.6667 0.6501; 0.3333 0.3333 0.8004"}}, "run_times": ["r²SCAN+rVV10 relaxation in VASP, 3 runs (3 atoms): 64 to 112 s each on 8 vCPUs (AMD EPYC).", "r²SCAN+rVV10 relaxation in VASP (15 atoms): 832 s on 16 vCPUs (Intel Xeon).", "r²SCAN+rVV10 single point and bands in VASP (15 atoms): 309 s on 32 vCPUs (AMD EPYC).", "rev-vdW-DF2 relaxation in VASP, 2 runs (3 atoms): 71 to 74 s each on 8 vCPUs (AMD EPYC).", "rev-vdW-DF2 relaxation in VASP (15 atoms): 409 s on 16 vCPUs (AMD EPYC).", "rev-vdW-DF2 single point and bands in VASP (15 atoms): 320 s on 16 vCPUs (AMD EPYC).", "rev-vdW-DF2 single point and bands with spin–orbit coupling in VASP (15 atoms): 1,103 s on 32 vCPUs (AMD EPYC).", "optB86b-vdW relaxation in VASP, 2 runs (3 atoms): 71 to 81 s each on 8 vCPUs (AMD EPYC, Intel Xeon).", "optB86b-vdW relaxation in VASP (15 atoms): 449 s on 16 vCPUs (AMD EPYC).", "optB86b-vdW single point and bands in VASP (15 atoms): 229 s on 16 vCPUs (AMD EPYC).", "LDA relaxation in VASP, 2 runs (3 atoms): 26 to 29 s each on 8 vCPUs (AMD EPYC).", "LDA relaxation in VASP (15 atoms): 421 s on 16 vCPUs (AMD EPYC).", "LDA single point and bands in VASP (15 atoms): 309 s on 16 vCPUs (AMD EPYC).", "r²SCAN+rVV10 single points with spin in VASP (15 atoms): 1,974 s on 16 vCPUs (AMD EPYC).", "r²SCAN+rVV10 single points of the layers, together and alone, in VASP (15 atoms): 671 s on 16 vCPUs (AMD EPYC).", "HSE06-D3(BJ) single point in VASP (15 atoms): 1,362 s on 32 vCPUs (AMD EPYC)."]}